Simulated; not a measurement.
{"formula": "C15H9BrN2O", "space_group": "P-1", "property": "band gap under pressure", "method": {"name": "r²SCAN+rVV10, from cells of slightly less and more volume with the shape and atoms relaxed, at 0 K", "program": "dft", "known_error": "In our tests of r²SCAN on nine mostly stiff crystals without moments, the gap's dE/d ln V was on average 1.0 eV from the measured one and its dE/dP 7 meV per GPa, though a soft crystal's error per GPa can be many times that."}, "notes": ["Its molecules, chains or layers are only weakly bound to one another, so the modulus, and any slope per GPa, is rough.", "The remaining notes are on the crystal's structure and ground state.", "In a crystal of molecules, the gap in r²SCAN+rVV10 was typically 35 to 45% narrower than by G₀W₀ in our tests."], "values": {"gap_slope_with_pressure_meV_per_GPa": -120, "gap_slope_with_log_volume_eV": 1.36, "least_direct_gap_slope_with_log_volume_eV": 1.12, "hydrostatic_bulk_modulus_GPa": 11.3}, "structure": {"cell": {"a": 6.022, "b": 8.205, "c": 12.515, "alpha": 87.7, "beta": 79.16, "gamma": 86.48}, "sites": [["C", "2i", 0.0169, 0.0672, 0.3002], ["C", "2i", 0.0287, 0.9323, 0.1297], ["C", "2i", 0.0541, 0.2263, 0.4621], ["C", "2i", 0.0853, 0.4712, 0.1853], ["C", "2i", 0.1037, 0.3917, 0.6216], ["C", "2i", 0.1323, 0.0192, 0.1973], ["C", "2i", 0.1376, 0.1575, 0.3659], ["C", "2i", 0.1432, 0.5496, 0.7722], ["C", "2i", 0.1945, 0.1065, 0.8343], ["C", "2i", 0.2055, 0.5603, 0.2446], ["C", "2i", 0.207, 0.3083, 0.5178], ["C", "2i", 0.208, 0.9763, 0.6652], ["C", "2i", 0.241, 0.4805, 0.6734], ["C", "2i", 0.2723, 0.6389, 0.8321], ["C", "2i", 0.3133, 0.0641, 0.7316], ["H", "2i", 0.1226, 0.7748, 0.4993], ["H", "2i", 0.1198, 0.8959, 0.0504], ["H", "2i", 0.1666, 0.4188, 0.1088], ["H", "2i", 0.3053, 0.0532, 0.1694], ["H", "2i", 0.3015, 0.9409, 0.586], ["H", "2i", 0.3162, 0.1714, 0.3328], ["H", "2i", 0.3823, 0.58, 0.2134], ["H", "2i", 0.4161, 0.4942, 0.6357], ["H", "2i", 0.4853, 0.1005, 0.7042], ["O", "2i", 0.4126, 0.3089, 0.4854], ["N", "2i", 0.1155, 0.6279, 0.339], ["N", "2i", 0.3756, 0.7079, 0.8831], ["Br", "2i", 0.3451, 0.2111, 0.9303]], "relaxed_in": "r²SCAN+rVV10", "starting_structure": "a measured one from the Crystallography Open Database"}, "ground_state": {"method": "r²SCAN+rVV10", "program": "dft", "energy_above_hull_meV_per_atom": 331, "band_gap_eV": 2.25, "magnetic_order": "none"}, "notes_on_the_results": {"notes": ["With 2% less and more volume (steps of 0.02 in ln V), and the shape and atoms relaxed, the pressure changes by +0.25 and −0.21 GPa, which is a bulk modulus of 11.3 GPa. Each 1% of volume changes a by 0.36%, b by 0.38% and c by 0.23%, and the angles too.", "The r²SCAN+rVV10 gap changes by −27 meV when squeezed and by +28 meV when stretched, so dE/d ln V is 1.36 eV and dE/dP is −120.4 meV per GPa.", "The least direct gap changes by −23 meV when squeezed and by +22 meV when stretched, so its dE/d ln V is 1.12 eV and its dE/dP is −99.5 meV per GPa."]}, "run_times": {"this_property": ["r²SCAN+rVV10 relaxation in a fixed cell, 11 runs (56 atoms, 72 k-points): from 27 s (1 step) to 3.6 min (12 steps) on 16 vCPUs (Intel Xeon), summing to 19 min.", "r²SCAN+rVV10 single point with band energies, 3 runs (56 atoms, 16 k-points): from 19 s (bands at 43 k-points) to 29 s (bands at 49 k-points) on 16 vCPUs (Intel Xeon), summing to 72 s.", "Together these used 5.4 vCPU-hours."]}}